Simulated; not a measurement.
{"formula": "Li5BiO5", "space_group": "C2/m", "property": "band gap", "method": {"name": "HSE06, without phonons or spin–orbit coupling, but for the values that name the coupling", "program": "dft", "known_error": "In our tests on 150 semiconductors to which it gave 1 to 4 eV, HSE06 missed the measured gap by 0.3 eV on average, and was up to about 1 eV too narrow in ionic ones."}, "notes": ["The change that spin–orbit coupling makes to the gap is from HSE06 made self-consistent with it.", "Coordinates of k are in the reciprocal axes of the conventional cell."], "structure": {"cell": {"a": 9.83, "b": 4.196, "c": 5.944, "beta": 109.45}, "sites": [["Li", "2a", 0, 0, 0], ["Li", "4i", 0.2878, 0, 0.1564], ["Li", "4i", 0.3111, 0, 0.64], ["Bi", "2c", 0, 0, 0.5], ["O", "2d", 0, 0.5, 0.5], ["O", "4i", 0.1492, 0, 0.3212], ["O", "4i", 0.1642, 0, 0.8259]], "relaxed_in": "r²SCAN", "starting_structure": "a calculated one from the Materials Project"}, "values": {"band_gap_eV": 3.04, "gap_type": "indirect", "valence_top_at": "zone-boundary point k = (1, 0, 0)", "conduction_bottom_at": "Γ", "least_direct_gap_eV": 3.56, "least_direct_gap_at": "Γ", "band_gap_with_spin_orbit_eV": 3.07, "least_direct_gap_with_spin_orbit_eV": 3.61}, "ground_state": {"method": "r²SCAN", "program": "dft", "energy_above_hull_meV_per_atom": 0, "band_gap_eV": 2.13, "band_gap_with_spin_orbit_eV": 2.16, "magnetic_order": "none"}, "notes_on_the_results": {"notes": ["The remaining notes are on the crystal's structure and ground state.", "The crystal's relaxation began in space group Cm with 11 atoms in the primitive cell, and ended within 0.03 Å of the higher symmetry of space group C2/m."]}, "run_times": {"this_property": ["HSE06 single point with band energies (11 atoms, 100 k-points, bands at 4 k-points): 20 s on 16 vCPUs (AMD EPYC).", "HSE06 single point (11 atoms, 36 k-points): 8 s on 16 vCPUs (AMD EPYC).", "HSE06+SOC single point (11 atoms, 36 k-points): 40 s on 16 vCPUs (AMD EPYC).", "Together these used 18 vCPU-minutes."]}}